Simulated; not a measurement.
{"formula": "La3IrNSe", "space_group": "P2_1/m", "property": "plasma frequency and Fermi velocity", "method": {"name": "r²SCAN+rVV10", "program": "The DFT code and BoltzTraP2 26.3.1", "known_error": "In our tests on 28 metals, its plasma frequencies missed the measured ones by 13% in the median and were mostly too high, most of all in the magnets Fe and FeSn, at 1.7 and 2.6 times the measured."}, "notes": ["BoltzTraP2 interpolated the bands from 174 irreducible k-points. The sums over the Fermi surface are at 300 K, without spin–orbit coupling. The plasma frequency is Drude's, unscreened. All electrons are taken to have one mean free path λ, which isn't calculated. Correlations that make electrons heavier are left out."], "structure": {"cell": {"a": 8.819, "b": 4.112, "c": 9.366, "beta": 100.17}, "sites": [["La", "2e", 0.0809, 0.25, 0.3558], ["La", "2e", 0.3286, 0.25, 0.9921], ["La", "2e", 0.619, 0.25, 0.3445], ["Ir", "2e", 0.1497, 0.25, 0.6566], ["N", "2e", 0.5873, 0.25, 0.1002], ["Se", "2e", 0.6669, 0.25, 0.7087]], "relaxed_in": "r²SCAN+rVV10", "starting_structure": "a calculated one from the Alexandria database"}, "values": {"plasma_frequency_eV": 2.16, "rms_fermi_velocity_1e5_m_per_s": 3.23, "resistivity_times_mean_free_path_1e-16_ohm_m2": 36.9, "lowest_plasma_frequency_eV": 1.76, "highest_plasma_frequency_eV": 2.38, "resistivity_times_mean_free_path_along_best_axis_1e-16_ohm_m2": 29.9, "resistivity_times_mean_free_path_along_worst_axis_1e-16_ohm_m2": 53.3}, "ground_state": {"method": "r²SCAN+rVV10", "program": "dft", "energy_above_hull_meV_per_atom": 123, "magnetic_order": "none"}, "notes_on_the_results": {"notes": ["The plasma frequency is 2.38 eV along b, 2.29 at 11° from the normal to the bc plane and 1.76 at 11° from c, with a root mean square of 2.16. On their own k-mesh, these sums have 0.48 states per eV and atom at the Fermi level.", "The resistivity times λ is 29.9 × 10⁻¹⁶ Ω m² along b, 34.2 at 20° from [101] and 53.3 at 16° from [10−1], with a harmonic mean of 36.9."]}, "run_times": {"this_property": ["r²SCAN+rVV10 single point with band energies, 3 runs (12 atoms, 150 k-points): from 13 s (bands at 64 k-points) to 30 s (bands at 320 k-points) on 16 vCPUs (AMD EPYC), summing to 65 s.", "BoltzTraP2, band interpolation and Boltzmann transport, 2 runs (12 atoms, 3 bands): 3 s (64 irreducible k-points) and 3 s (174 irreducible k-points) on 4 vCPUs (AMD EPYC).", "Together these used 18 vCPU-minutes."]}}